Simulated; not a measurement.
{"formula": "Rb2Pt(CN)4", "space_group": "Imma", "property": "point defect", "of": {"defect": "P on N's site", "site": ["N", "8g", 0.25, 0.5315, 0.25]}, "method": {"name": "r²SCAN supercell at one k-point, searched from several starting structures in PBEsol, corrected for its size, and set against HSE06's band edges", "program": "VASP 6.6.1, with our DFT code for the band edges and the permittivity, and pydefect 0.10.1 for the correction", "known_error": "This sort of defect wasn't checked systematically, but donors' levels deeper than 0.1 eV were 0.4 eV from measured ones on average, and anion vacancies' 0.6 eV, and localised holes were up to 0.8 eV too deep; formation energies were 0.5 eV off for Schottky and Frenkel pairs, nearly all in halides, and a like calculation of neutral oxygen vacancies was 0.8 eV off."}, "notes": ["An electron that might trap itself beside it wasn't sought. Only the nearest neighbours are listed, so longer bonds may be left out. In such a compound of Pt, HSE06's gap may be too wide as well as too narrow, and the levels' depths err with it. The edges' error also passes into the formation energies of charged states, and of those with a shallow or localised carrier.", "The remaining notes are on the crystal's structure and ground state.", "The gap in r²SCAN is typically 20 to 30% too narrow, by our tests.", "With spin–orbit coupling a gap in r²SCAN is usually too narrow, so it needn't be nearer the real one than the gap without."], "caution": "Some of these results are doubtful; see the notes after them.", "values": {"host_band_gap_eV": 3.48, "stable_charges": [1, 0], "transition_levels": [{"charges": "+1/0", "above_valence_band_eV": 0.66, "below_conduction_band_eV": 2.83, "kind": "hole localised at the defect"}], "formation_energy_with_fermi_level_at_valence_band_top_eV": {"+2": 3.73, "+1": 3.32, "0": 3.98}, "formation_energy_with_fermi_level_in_mid_gap_eV": 3.98, "growth_for_these_energies": {"chemical_potentials_from_elements_at_0_K_eV": {"P": -1.73, "N": -0.09}, "in_equilibrium_with": ["elemental C", "elemental Pt", "solid Rb₂CN₂ from the Materials Project", "solid Rb₃P₆N₁₁ from the Materials Project"]}, "unpaired_electrons": {"+1": 1, "0": 0}}, "structure": {"cell": {"a": 7.435, "b": 11.167, "c": 11.184}, "sites": [["Rb", "4a", 0, 0, 0], ["Rb", "4e", 0, 0.25, 0.7221], ["Pt", "4c", 0.25, 0.25, 0.25], ["C", "8g", 0.25, 0.0727, 0.25], ["C", "8i", 0.2373, 0.25, 0.0733], ["N", "8g", 0.25, 0.5315, 0.25], ["N", "8i", 0.2206, 0.25, 0.9699]], "relaxed_in": "r²SCAN", "starting_structure": "a measured one from the Crystallography Open Database"}, "ground_state": {"method": "r²SCAN", "program": "our DFT code", "energy_above_hull_meV_per_atom": 0, "magnetic_order": "none"}, "notes_on_the_results": {"notes": ["Charges from +2 to −2 were calculated, in a supercell of 66 atoms whose images lie 11.2 Å apart. There, at one mean-value k-point, away from Γ, VASP relaxed 17 defect structures with PBEsol, and then, with r²SCAN, the best at each charge that the defect held. A relaxation stops, often at its first step in the second functional, once it is predicted to gain under 4 meV more in the first or 8 meV in the second, and that gain is counted. One that runs out of steps may have up to 50 meV left. The size correction (after Kumagai and Oba) uses a static permittivity of 4.6 to 5.6 by axis. Of two sites it is on the one that is lowest at a charge of 0, by 0.05 eV in PBEsol. Its other charges were started only there, and on another site its levels may differ.", "Aligned by the mean electrostatic potential, HSE06's valence-band top lies 0.56 eV below r²SCAN's, and its conduction-band bottom 0.33 eV above r²SCAN's, whose gap is 2.60 eV with the supercell's settings. These values leave out spin–orbit coupling, which narrows the ground state's gap by 0.19 eV. Unless it is said below, a deep level stays put while those edges move, so its depth changes by that edge's shift.", "At the level (+1/0) the hole is localised on and around one C (one with 1 P neighbour). Its energy is taken from the orbital that it empties, in the distorted cell with that orbital filled, since r²SCAN would spread it out, and moves with the valence-band top from r²SCAN to HSE06. In our tests holes that spread this far over their neighbours came out 0.2 to 0.3 eV too deep in a cell of the usual size.", "At a charge of 0, it has 1 C at 1.55 Å, where N had 1 C at 1.16 Å. At a charge of +1 the defect has the localised hole. 28% of its orbital is on one C, with 24% on one Pt, 17% on one P, 9% on one N and 8% on another C nearby. The first C's bond to P, of 1.55 Å, lengthens by 0.04 Å.", "At a charge of +2 it or the atoms near it can rearrange, but the best such structure that was found misses being stable by 0.41 eV where it comes nearest: it has 1 C at 1.65 Å and 1 N at 1.72 Å, where N had 1 C at 1.16 Å, and lies 1.1 Å off the site, and one Rb atom has moved 1.6 Å away from the defect's site.", "By these energies the crystal can't form from N₂ at 1000 K and 1 bar (−1.03 eV for N), so the growth that needs the least of that gas is taken, whether or not it is the best.", "The following capture's numbers are only for information, and aren't settled, since the carrier is loosely trapped, and in GaN such a one's emission came out 0.8 eV too low. At a charge of +1 the defect can capture an electron from the conduction-band bottom, which frees 2.82 eV. The atoms then move, by 10.2 amu^½ Å in mass-weighted distance, and give 1.61 eV to phonons, so the emission peaks at 1.21 eV. Of that relaxation, 0.31 eV is the correction for the cell's size, mostly for the ions' polarisation beyond it. The motion and its forces are only those within the cell. By the forces that set off that motion, the phonons' mean energy is 41 meV, and so the Huang–Rhys factor is 40. That makes the band 0.60 eV wide at half its height in the cold, and 0.74 eV at 300 K. The two states' parabolas cross 0.23 eV up, which is the classical barrier to capture without light. Any error in HSE06's gap passes into these energies.", "At a charge of +2 at least one starting structure didn't settle, or rearranged the whole cell, and is left out.", "By this method a hole also traps itself in the perfect crystal, by 0.29 eV, so no more than the rest of its depth binds it to the defect."]}, "run_times": {"this_property": ["Our DFT code, HSE06 single point with band energies (22 atoms, 3×3×3 k-mesh, bands at 1 k-point): 1.8 min on 16 vCPUs (AMD EPYC).", "Our DFT code, r²SCAN single point with band energies (22 atoms, 45 k-points, bands at 4 k-points): 14 s on 4 vCPUs (AMD EPYC).", "Our DFT code, r²SCAN DFPT Γ-point phonons, permittivity and Born charges with their ground state (22 atoms, 32 k-points, further k-points of its own for the field's response): 7 s on one H100 GPU.", "pydefect, finite-size charge corrections, 22 runs: 2 to 4 s each on 4 vCPUs (AMD EPYC), summing to 53 s.", "Its runs, timed or not, include those on the perfect crystal, and any on an element, but not those behind its hull of competing phases."]}}